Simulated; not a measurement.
{"material": "amorphous Ag₂₀Ge₁₂Si₁₁S₅₇", "nominal_atomic_percent": {"Ag": 20.0, "Ge": 12.0, "S": 57.0, "Si": 11.0}, "how_its_cells_were_made": "The learned potential PET-MAD-S 1.6 cooled 6 melts of about 100 atoms (starting temperature 1500 to 1800 K) at 17 to 20 K/ps, under 1 GPa and with its pressure corrected to DFT's, to 45% of their starting temperature, and then to 300 K in a few ps. VASP, in r²SCAN+rVV10 without spin, then relaxed each glass's atoms and volume at 0 K. The melts were cooled under a load, which was chosen to bring six trial glasses near their measured densities. So fast a quench leaves more disorder than a real glass has, and the composition may really crystallise or unmix.", "cell": "Number 6 of 6. One cell's values scatter about the glass's.", "atoms_in_the_cell": {"Ag": 20, "Ge": 12, "S": 57, "Si": 11}, "structure": {"method": "A learned potential's quench, last relaxed in r²SCAN+rVV10 by our DFT code.", "cubic_cell_side_angstrom": 12.986, "positions_angstrom": {"Ag": [[7.45, 9.76, 9.78], [4.71, 1.31, 4.39], [6.33, 9.07, 6.22], [12.28, 9.4, 10.76], [0.39, 12.49, 12.39], [11.65, 1.98, 12.67], [2.4, 4.24, 4.09], [6.67, 7.54, 1.41], [10.31, 11.55, 1.98], [7.88, 7.12, 4.36], [9.88, 5.43, 11.73], [11.81, 2.96, 8.58], [12.04, 9.17, 6.17], [4.69, 5.85, 8.77], [2.13, 4.37, 7.54], [11.37, 6.21, 6.35], [1.66, 8.43, 1.95], [1.1, 11.3, 2.31], [4.17, 0.74, 0.82], [6.23, 4.62, 1.84]], "Ge": [[9.64, 9.06, 12.67], [2.87, 6.52, 12.14], [8.3, 3.39, 7.61], [0.44, 4.67, 10.94], [0.85, 7.78, 9.48], [6.69, 11.64, 0.06], [3.96, 0.04, 10.53], [3.52, 10.14, 12.85], [0.55, 1.51, 2.74], [8.1, 6.58, 8.23], [2.61, 3.4, 10.99], [7.41, 1.03, 10.35]], "S": [[0.85, 5.69, 5.7], [6.71, 7.04, 10.03], [11.91, 11.79, 6.66], [11.21, 4.23, 4.48], [5.95, 8.55, 3.74], [0.22, 5.64, 8.93], [0.64, 6.36, 12.43], [2.16, 11.9, 5.94], [4.1, 5.64, 2.91], [11.48, 3.61, 10.98], [9.9, 5.25, 8.21], [8.76, 12.11, 6.02], [7.57, 5.64, 12.87], [6.69, 2.07, 6.6], [8.22, 3.02, 9.83], [0.83, 3.71, 2.09], [2.98, 2.45, 5.8], [4.21, 10.82, 10.82], [4.05, 7.95, 0.43], [3.59, 4.46, 12.73], [3.09, 7.44, 10.09], [4.06, 6.68, 6.28], [8.3, 2.03, 0.13], [0.69, 11.32, 9.9], [12.06, 0.47, 1.42], [4.46, 9.83, 7.78], [6.83, 5.13, 7.1], [7.85, 12.03, 2.14], [10.92, 10.8, 12.44], [12.77, 1.27, 4.82], [7.23, 12.3, 8.93], [5.5, 1.35, 11.5], [5.82, 2.04, 2.31], [10.38, 4.4, 1.4], [2.43, 0.42, 2.63], [10.25, 2.23, 6.76], [12.04, 10.2, 3.35], [9.24, 1.67, 3.46], [10.16, 7.98, 4.98], [9.43, 8.19, 1.77], [10.42, 7.75, 11.08], [4.72, 11.13, 1.41], [12.67, 6.9, 2.59], [3.8, 3.53, 9.18], [10.61, 12.93, 9.3], [5.53, 12.15, 5.62], [8.34, 8.68, 7.69], [7.44, 9.46, 12.33], [0.74, 1.3, 8.12], [3.99, 0.45, 8.37], [6.27, 5.47, 11.3], [7.74, 4.71, 3.89], [2.31, 1.19, 11.65], [1.2, 8.76, 7.38], [8.93, 0.44, 11.95], [2.59, 8.61, 4.28], [1.35, 10.07, 0.03]], "Si": [[2.05, 7.37, 5.97], [12.58, 12.47, 8.59], [4.34, 7.27, 4.17], [9.47, 3.79, 3.29], [7.04, 0.03, 6.86], [11.11, 8.33, 3.13], [3.97, 11.68, 7.11], [10.25, 0.08, 7.19], [1.52, 0.98, 6.06], [7.72, 1.18, 2.06], [12.05, 4.84, 2.64]]}}, "density": {"method": "The volume that VASP's r²SCAN+rVV10 gave after the learned potential's quench.", "known_error": "It was about 4% under the measured density in 32 chalcogenide glasses and films.", "g_per_cm3": 3.92}, "thermal_conductivity": {"method": "Calculated by the harmonic theory of Allen and Feldman, in r²SCAN+rVV10 without spin, by our plane-wave PAW DFT code. That relaxed the cell's atoms again at its volume, to 0.003 eV/Å, and found its force constants by perturbation theory, at 420 eV and Γ. They were interpolated to 4×4×4 wavevectors. The long-ranged forces of the Born charges are left out in this cell, where the filled and empty levels at that k-point, which may be a defect's, lie within 0.5 eV, and the levels there are smeared by 0.05 eV. A mode's diffusivity sums its couplings to the others by the heat flux, and we gave that sum's delta function a Gaussian's standard deviation of 0.6 meV, which is four spacings of the lower half of the modes. The modes have Bose–Einstein statistics, and the structure is frozen at every temperature. Anharmonicity, the long free paths of sound waves, any electrons' heat and a film's interfaces are left out.", "known_error": "It usually reads low, and it failed its check on changes. For about 35 chalcogenide glasses and films at room temperature, it gave a median of about 0.75 of the measured value, and 0.6 to 1.15 for eight in ten. Most bulk selenides read about 0.7, as did Ge₂Sb₂Te₅, the best-measured film, while one laboratory's films and two Te-rich glasses mostly read high. It followed the changes among bulk Ge–Ga–Se glasses, but among like tellurides it did worse than assuming none. Other temperatures are unchecked, and many such glasses soften or crystallise below 600 K.", "at_300_k_w_per_m_k": 0.228, "along_x_y_and_z_at_300_k_w_per_m_k": [0.244, 0.224, 0.215], "by_temperature_w_per_m_k": {"100 K": 0.185, "150 K": 0.207, "200 K": 0.218, "250 K": 0.224, "300 K": 0.228, "400 K": 0.231, "500 K": 0.233, "600 K": 0.234}}, "run_times": ["r²SCAN+rVV10 relaxation, perturbation theory and Allen–Feldman sums in our DFT code (100 atoms): 647 s on 16 vCPUs (AMD EPYC)."]}